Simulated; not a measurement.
{"material": "MoP on c-BN(110)", "family": "contacts to nitride semiconductors", "design": {"semiconductor": "c-BN", "face": "(110)", "contact": "MoP"}, "name": "MoP on c-BN(110)", "semiconductor": "c-BN", "semiconductor_face": "(110)", "contact": "MoP", "contact_structure": "relaxed from COD 1539074", "contact_space_group": "P-6m2", "spin": "none, so any magnetic order is left out", "terminating_element": null, "segregated_element": null, "method": "Periodic cells of alternating semiconductor and contact, each with two interfaces and its own orientation of the contact, which takes the strain. The learned potential PET-MAD chose each cell's endings and arrangement. Our DFT code then relaxed all but the semiconductor's middle in r²SCAN (PAW, 480 eV). A barrier joins r²SCAN's Fermi level to the bulk's HSE06 band edges through the electrostatic potential in that middle, with spin–orbit coupling in the valence edge. It and the interface energy are means of the cell's two interfaces. The interface energy is against the bulk semiconductor and the strained contact, whose strain energy is the learned potential's, at the chemical potentials given, which are in the middle of any range that is left free, and against the pure element for any added atoms. That with no reservoir has each cell at the potentials that favour it least, of those that the two crystals allow. A relaxation has settled once its forces are under 0.12 eV/Å and the next step promises under 0.03 eV, or once they are under 0.35 eV/Å and two steps have gained under 0.03 eV.", "check_against_measurements": {"summary": "This method failed its comparison with measurements on such contacts. Against published electron barriers of 13 contacts on GaN and AlN, it was 1.16 eV off (root mean square), though studies of n-type and p-type layers differ by more than that among themselves. Within one study, the difference between two contacts was 1.00 eV off, which is worse than the 0.42 eV of predicting none. AlGaN₂, BN, most compounds and interface energies are unchecked. That comparison came before the search was made to favour stoichiometric faces, and a rerun of most of its cases was still worse than predicting none. The calculated gaps of GaN and AlN are 3.15 and 5.61 eV, against a measured 3.43 (Liu et al., MRS Proceedings) and 6.02 (Physical Review B 82, 075208, 2010). So these values are this method's, and aren't known to be a real contact's.", "properties": {}}, "notes": ["every interface is clean and at 0 K; the search lets the outer 3 to 4 Å of each crystal mix, which for a reactive metal can take up most or all of the contact, as that may be only 11 Å thick", "the search is short and can miss the lowest arrangement, and the barriers have no image lowering or band bending", "the k-mesh is shifted to leave out the zone's centre, so states at a band's very edge aren't sampled; a negative barrier means that the Fermi level lies in the band, and its size is rough", "VASP supplied the band edges' small steps from the k-mesh to the true extrema, and the spin–orbit shift", "in choosing the cells, any more or less N than a stoichiometric face has was priced at whichever end of the semiconductor's range of chemical potentials favours it least"], "caution": "Some of these results are doubtful; see the notes after them.", "electron_barrier_eV": 3.06, "hole_barrier_eV": 2.72, "hse06_band_gap_eV": 5.78, "interface_energy_J_per_m2": 4.47, "interface_energy_with_no_reservoir_J_per_m2": 4.64, "values_are": "means over the cells", "cells_without_a_result": 0, "barrier_standard_error_eV": 0.33, "barrier_standard_error_is": "from the difference between a cell's two interfaces", "chemical_potentials_against_the_elements_eV": {"B": -1.32, "N": -1.32, "Mo": -0.71, "P": -0.71}, "cells": [{"contact_face": "(10-11)", "contact_strains_percent": [3.5, -2.5], "area_angstrom2": 55.4, "formula": "B96Mo28N96P28", "electron_barrier_eV": 2.93, "hole_barrier_eV": 2.85, "interface_energy_J_per_m2": 4.4, "rough_electron_barriers_at_the_semiconductors_upper_and_lower_faces_from_the_field_in_its_middle_eV": [2.85, 3.02], "k_mesh": [6, 2, 1], "largest_force_eV_per_angstrom": 0.284, "relaxation_settled": true, "thickest_mixed_layer_angstrom": 0.0, "contact_atoms": 56, "contact_atoms_over_3.6_angstrom_from_the_semiconductors": 40, "structure_from_the_learned_potential": {"lattice_angstrom": [[2.555, 3.613, 0.0], [-10.22, 7.227, 0.0], [0.465, -1.316, 35.787]], "species": ["P", "P", "P", "P", "Mo", "Mo", "Mo", "Mo", "P", "P", "P", "P", "Mo", "Mo", "Mo", "Mo", "B", "N", "N", "N", "N", "N", "N", "B", "B", "B", "B", "B", "N", "N", "B", "B", "B", "B", "B", "N", "N", "B", "N", "N", "N", "B", "N", "N", "N", "B", "N", "B", "N", "B", "B", "B", "B", "B", "N", "B", "B", "N", "N", "B", "N", "N", "B", "N", "B", "B", "B", "B", "N", "N", "N", "N", "N", "N", "B", "B", "N", "N", "N", "N", "N", "N", "B", "B", "B", "B", "B", "B", "N", "N", "N", "N", "N", "N", "B", "B", "B", "B", "B", "B", "N", "N", "N", "N", "N", "N", "B", "B", "B", "B", "B", "B", "N", "N", "N", "N", "N", "N", "B", "B", "B", "B", "B", "B", "N", "N", "N", "N", "N", "N", "B", "B", "B", "B", "B", "B", "N", "N", "N", "N", "N", "N", "B", "B", "B", "B", "B", "B", "N", "B", "N", "N", "B", "N", "B", "B", "N", "B", "B", "N", "N", "N", "B", "B", "N", "N", "B", "B", "N", "B", "B", "N", "B", "B", "N", "B", "N", "N", "B", "N", "B", "B", "N", "N", "B", "B", "B", "N", "N", "N", "N", "B", "N", "B", "B", "N", "B", "B", "N", "B", "N", "N", "N", "B", "N", "B", "B", "N", "P", "P", "P", "P", "Mo", "Mo", "Mo", "Mo", "P", "P", "P", "P", "Mo", "Mo", "Mo", "Mo", "P", "P", "P", "P", "Mo", "Mo", "Mo", "Mo", "P", "P", "P", "P", "Mo", "Mo", "Mo", "Mo", "P", "P", "P", "P", "Mo", "Mo", "Mo", "Mo"], "cartesian_positions_angstrom": [[-3.197, 5.581, -13.943], [-9.646, 7.306, -13.885], [-6.429, 6.424, -13.878], [-0.058, 4.631, -13.824], [-3.714, 3.242, -13.56], [-7.618, 8.579, -13.535], [-4.417, 7.726, -13.52], [-0.599, 2.299, -13.488], [1.164, 2.44, -11.844], [-5.158, 4.348, -11.826], [-2.085, 3.402, -11.755], [-5.92, 8.761, -11.746], [-3.108, 5.599, -11.546], [-9.651, 7.392, -11.49], [-6.39, 6.405, -11.4], [-0.036, 4.617, -11.34], [1.264, 1.918, -9.598], [-7.615, 9.94, -9.572], [-2.561, 2.585, -9.547], [-0.011, 2.77, -9.544], [-5.143, 6.268, -9.508], [-7.597, 6.313, -9.496], [-2.586, 6.218, -9.489], [-1.3, 5.453, -9.48], [-1.252, 1.877, -9.489], [-6.348, 9.169, -9.471], [-3.856, 5.454, -9.442], [-6.38, 5.497, -9.338], [-8.93, 8.153, -8.342], [-6.365, 8.144, -8.323], [-2.566, 3.585, -8.309], [0.024, 0.024, -8.304], [-7.646, 7.278, -8.295], [-2.571, 7.187, -8.299], [-5.114, 7.226, -8.294], [-3.858, 4.445, -8.306], [-1.296, 4.466, -8.286], [0.006, 3.621, -8.288], [-1.252, 0.896, -8.298], [-3.836, 8.076, -8.286], [-2.564, 2.685, -7.024], [1.286, 1.824, -7.026], [-7.65, 9.952, -7.02], [-7.659, 6.339, -7.012], [0.01, 2.718, -7.008], [-6.379, 9.058, -7.006], [-5.113, 6.31, -7.011], [-1.291, 5.397, -7.004], [-2.568, 6.291, -7.008], [-1.264, 1.809, -7.012], [-3.838, 5.387, -7.004], [-6.387, 5.418, -6.982], [-2.556, 3.597, -5.74], [0.01, 0.013, -5.737], [-8.932, 8.137, -5.756], [-7.662, 7.239, -5.736], [0.004, 3.612, -5.731], [-6.383, 8.13, -5.758], [-1.282, 4.5, -5.743], [-5.115, 3.596, -5.735], [-1.273, 0.903, -5.748], [-3.838, 4.493, -5.74], [-5.112, 7.225, -5.733], [-6.391, 4.508, -5.738], [1.286, 1.811, -4.464], [-1.278, 5.415, -4.462], [-1.277, 1.809, -4.462], [-6.381, 9.033, -4.466], [-2.56, 6.32, -4.464], [-2.56, 2.712, -4.469], [-7.665, 6.335, -4.472], [-7.656, 9.944, -4.472], [0.005, 2.713, -4.465], [-5.112, 6.325, -4.468], [-3.835, 5.413, -4.46], [-6.391, 5.423, -4.454], [-6.387, 8.13, -3.194], [-3.832, 4.517, -3.194], [-6.387, 4.517, -3.194], [-1.278, 4.517, -3.194], [-8.942, 8.13, -3.194], [-1.278, 0.903, -3.194], [-7.665, 7.227, -3.194], [-5.11, 3.613, -3.194], [-5.11, 7.227, -3.194], [-2.555, 3.613, -3.194], [-10.22, 7.227, -3.194], [0.0, 3.613, -3.194], [-7.665, 6.323, -1.916], [-2.555, 6.323, -1.916], [-5.11, 6.323, -1.916], [-2.555, 2.71, -1.916], [-7.665, 9.936, -1.916], [0.0, 2.71, -1.916], [-6.387, 9.033, -1.916], [-3.832, 5.42, -1.916], [-6.387, 5.42, -1.916], [-1.278, 5.42, -1.916], [1.278, 1.807, -1.916], [-1.278, 1.807, -1.916], [-6.387, 8.13, -0.639], [-3.832, 4.517, -0.639], [-6.387, 4.517, -0.639], [-1.278, 4.517, -0.639], [-8.942, 8.13, -0.639], [-1.278, 0.903, -0.639], [-7.665, 7.227, -0.639], [-5.11, 3.613, -0.639], [-5.11, 7.227, -0.639], [-2.555, 3.613, -0.639], [0.0, 0.0, -0.639], [0.0, 3.613, -0.639], [-7.665, 6.323, 0.639], [-2.555, 6.323, 0.639], [-5.11, 6.323, 0.639], [-2.555, 2.71, 0.639], [-7.665, 9.936, 0.639], [0.0, 2.71, 0.639], [-6.387, 9.033, 0.639], [-3.832, 5.42, 0.639], [-6.387, 5.42, 0.639], [-1.278, 5.42, 0.639], [-8.942, 9.033, 0.639], [-1.278, 1.807, 0.639], [-6.387, 8.13, 1.916], [-3.832, 4.517, 1.916], [-6.387, 4.517, 1.916], [-1.278, 4.517, 1.916], [-8.942, 8.13, 1.916], [-1.278, 0.903, 1.916], [-7.665, 7.227, 1.916], [-5.11, 3.613, 1.916], [-5.11, 7.227, 1.916], [-2.555, 3.613, 1.916], [-10.22, 7.227, 1.916], [0.0, 3.613, 1.916], [-7.665, 6.323, 3.194], [-2.555, 6.323, 3.194], [-5.11, 6.323, 3.194], [-2.555, 2.71, 3.194], [-7.665, 9.936, 3.194], [0.0, 2.71, 3.194], [-6.387, 9.033, 3.194], [-3.832, 5.42, 3.194], [-6.387, 5.42, 3.194], [-1.278, 5.42, 3.194], [1.278, 1.807, 3.194], [-1.278, 1.807, 3.194], [-1.271, 0.906, 4.461], [0.004, 3.618, 4.449], [-1.278, 4.519, 4.456], [-3.833, 4.52, 4.463], [-2.556, 3.617, 4.449], [-6.389, 4.515, 4.466], [-5.111, 7.223, 4.461], [-5.11, 3.613, 4.46], [-6.388, 8.134, 4.477], [-7.664, 7.225, 4.472], [0.008, -0.0, 4.466], [-8.94, 8.136, 4.476], [-2.554, 2.708, 5.727], [0.01, 2.701, 5.73], [-1.27, 5.414, 5.719], [-1.274, 1.808, 5.718], [-5.12, 6.306, 5.74], [-2.552, 6.306, 5.739], [-3.837, 5.414, 5.729], [-6.395, 5.404, 5.741], [-7.664, 6.313, 5.763], [1.294, 1.8, 5.753], [-6.383, 9.026, 5.76], [-7.657, 9.933, 5.762], [0.011, 3.622, 6.961], [-2.562, 3.615, 6.984], [-1.274, 4.508, 6.994], [-5.111, 7.204, 6.995], [-3.836, 4.502, 7.006], [-1.272, 0.912, 6.998], [-5.118, 3.598, 7.009], [-3.841, 8.106, 7.024], [-7.653, 7.228, 7.03], [0.01, 0.003, 7.03], [-6.377, 8.124, 7.045], [-8.936, 8.125, 7.043], [-1.29, 5.438, 8.253], [-1.292, 1.841, 8.251], [-3.827, 5.405, 8.271], [-2.576, 2.703, 8.275], [0.016, 2.689, 8.294], [-5.112, 6.254, 8.284], [-2.552, 6.291, 8.303], [-6.395, 5.388, 8.328], [-7.657, 6.305, 8.328], [-8.91, 9.038, 8.33], [-6.364, 9.045, 8.355], [-7.656, 9.937, 8.362], [0.019, 3.772, 9.28], [-5.104, 7.269, 9.369], [-1.273, 4.444, 9.455], [-2.545, 3.616, 9.517], [-1.316, 0.951, 9.508], [-3.822, 4.494, 9.528], [-3.853, 8.013, 9.54], [-0.006, 0.145, 9.523], [-6.341, 8.056, 9.547], [-7.639, 7.276, 9.549], [-5.11, 3.609, 9.572], [-8.916, 8.12, 9.586], [-4.118, 5.291, 11.206], [-1.163, 4.575, 11.317], [-7.4, 6.33, 11.384], [2.05, 3.49, 11.556], [-5.28, 7.534, 11.609], [-1.636, 2.14, 11.657], [-8.713, 8.423, 11.854], [-2.266, 6.633, 11.889], [-6.858, 8.542, 13.432], [-3.685, 7.678, 13.499], [0.058, 2.208, 13.494], [-3.042, 3.136, 13.49], [-7.414, 6.244, 13.818], [-1.04, 4.416, 13.882], [-4.213, 5.352, 13.881], [2.145, 3.465, 13.927], [-8.877, 7.248, 15.606], [-5.692, 6.35, 15.585], [0.673, 4.526, 15.616], [-2.51, 5.45, 15.6], [0.141, 2.192, 15.973], [-6.863, 8.527, 15.942], [-3.036, 3.109, 15.965], [-3.685, 7.641, 15.972], [-8.341, 9.544, 17.702], [-5.151, 8.652, 17.698], [-1.313, 3.23, 17.701], [-4.508, 4.14, 17.697], [0.71, 4.504, 18.069], [-8.881, 7.214, 18.063], [-2.488, 5.419, 18.062], [-5.682, 6.318, 18.059], [-0.132, 1.007, 19.824], [-7.155, 7.332, 19.797], [-0.744, 5.544, 19.785], [-3.962, 6.442, 19.807], [-1.277, 3.207, 20.156], [-8.342, 9.516, 20.176], [-4.49, 4.106, 20.157], [-5.136, 8.61, 20.16]]}, "structure_relaxed_in_r2scan": {"lattice_angstrom": [[2.555, 3.613, 0.0], [-10.22, 7.227, 0.0], [0.525, -1.422, 35.785]], "species": ["P", "P", "P", "P", "Mo", "Mo", "Mo", "Mo", "P", "P", "P", "P", "Mo", "Mo", "Mo", "Mo", "B", "N", "N", "N", "N", "N", "N", "B", "B", "B", "B", "B", "N", "N", "B", "B", "B", "B", "B", "N", "N", "B", "N", "N", "N", "B", "N", "N", "N", "B", "N", "B", "N", "B", "B", "B", "B", "B", "N", "B", "B", "N", "N", "B", "N", "N", "B", "N", "B", "B", "B", "B", "N", "N", "N", "N", "N", "N", "B", "B", "N", "N", "N", "N", "N", "N", "B", "B", "B", "B", "B", "B", "N", "N", "N", "N", "N", "N", "B", "B", "B", "B", "B", "B", "N", "N", "N", "N", "N", "N", "B", "B", "B", "B", "B", "B", "N", "N", "N", "N", "N", "N", "B", "B", "B", "B", "B", "B", "N", "N", "N", "N", "N", "N", "B", "B", "B", "B", "B", "B", "N", "N", "N", "N", "N", "N", "B", "B", "B", "B", "B", "B", "N", "B", "N", "N", "B", "N", "B", "B", "N", "B", "B", "N", "N", "N", "B", "B", "N", "N", "B", "B", "N", "B", "B", "N", "B", "B", "N", "B", "N", "N", "B", "N", "B", "B", "N", "N", "B", "B", "B", "N", "N", "N", "N", "B", "N", "B", "B", "N", "B", "B", "N", "B", "N", "N", "N", "B", "N", "B", "B", "N", "P", "P", "P", "P", "Mo", "Mo", "Mo", "Mo", "P", "P", "P", "P", "Mo", "Mo", "Mo", "Mo", "P", "P", "P", "P", "Mo", "Mo", "Mo", "Mo", "P", "P", "P", "P", "Mo", "Mo", "Mo", "Mo", "P", "P", "P", "P", "Mo", "Mo", "Mo", "Mo"], "cartesian_positions_angstrom": [[-3.259, 5.649, -13.985], [-9.701, 7.357, -13.915], [-6.484, 6.501, -13.925], [-0.128, 4.698, -13.848], [-3.792, 3.325, -13.565], [-7.672, 8.656, -13.539], [-4.453, 7.792, -13.524], [-0.653, 2.376, -13.474], [1.134, 2.521, -11.865], [-5.224, 4.419, -11.796], [-2.122, 3.478, -11.828], [-5.937, 8.836, -11.822], [-3.215, 5.703, -11.568], [-9.676, 7.478, -11.514], [-6.432, 6.491, -11.439], [-0.06, 4.684, -11.338], [1.254, 1.938, -9.623], [-7.61, 9.959, -9.607], [-2.58, 2.566, -9.555], [-0.02, 2.811, -9.557], [-5.14, 6.292, -9.517], [-7.611, 6.326, -9.504], [-2.593, 6.225, -9.509], [-1.314, 5.473, -9.435], [-1.25, 1.905, -9.487], [-6.357, 9.18, -9.463], [-3.866, 5.455, -9.448], [-6.382, 5.514, -9.393], [-8.937, 8.18, -8.342], [-6.376, 8.159, -8.326], [-2.575, 3.593, -8.314], [0.024, 0.037, -8.33], [-7.658, 7.298, -8.32], [-2.578, 7.204, -8.324], [-5.119, 7.244, -8.318], [-3.858, 4.462, -8.302], [-1.307, 4.477, -8.283], [0.004, 3.64, -8.3], [-1.248, 0.913, -8.305], [-3.838, 8.098, -8.307], [-2.565, 2.687, -7.028], [1.283, 1.832, -7.035], [-7.652, 9.954, -7.034], [-7.658, 6.344, -7.025], [0.006, 2.725, -7.014], [-6.38, 9.063, -7.015], [-5.12, 6.316, -7.024], [-1.297, 5.404, -7.003], [-2.573, 6.3, -7.02], [-1.265, 1.81, -7.014], [-3.846, 5.399, -7.009], [-6.391, 5.422, -7.007], [-2.563, 3.598, -5.746], [0.006, 0.006, -5.754], [-8.936, 8.136, -5.752], [-7.664, 7.233, -5.748], [0.004, 3.612, -5.742], [-6.383, 8.132, -5.753], [-1.285, 4.502, -5.738], [-5.12, 3.598, -5.75], [-1.273, 0.904, -5.742], [-3.843, 4.499, -5.742], [-5.112, 7.222, -5.749], [-6.393, 4.511, -5.743], [1.28, 1.812, -4.474], [-1.283, 5.416, -4.468], [-1.276, 1.807, -4.469], [-6.388, 9.036, -4.474], [-2.561, 6.32, -4.468], [-2.559, 2.705, -4.467], [-7.665, 6.324, -4.468], [-7.661, 9.941, -4.471], [0.001, 2.711, -4.464], [-5.11, 6.32, -4.469], [-3.834, 5.415, -4.47], [-6.388, 5.421, -4.469], [-6.387, 8.13, -3.194], [-3.832, 4.517, -3.194], [-6.387, 4.517, -3.194], [-1.278, 4.517, -3.194], [-8.942, 8.13, -3.194], [-1.278, 0.903, -3.194], [-7.665, 7.227, -3.194], [-5.11, 3.613, -3.194], [-5.11, 7.227, -3.194], [-2.555, 3.613, -3.194], [-10.22, 7.227, -3.194], [0.0, 3.613, -3.194], [-7.665, 6.323, -1.916], [-2.555, 6.323, -1.916], [-5.11, 6.323, -1.916], [-2.555, 2.71, -1.916], [-7.665, 9.936, -1.916], [0.0, 2.71, -1.916], [-6.387, 9.033, -1.916], [-3.832, 5.42, -1.916], [-6.387, 5.42, -1.916], [-1.278, 5.42, -1.916], [1.278, 1.807, -1.916], [-1.278, 1.807, -1.916], [-6.387, 8.13, -0.639], [-3.832, 4.517, -0.639], [-6.387, 4.517, -0.639], [-1.278, 4.517, -0.639], [-8.942, 8.13, -0.639], [-1.278, 0.903, -0.639], [-7.665, 7.227, -0.639], [-5.11, 3.613, -0.639], [-5.11, 7.227, -0.639], [-2.555, 3.613, -0.639], [0.0, 0.0, -0.639], [0.0, 3.613, -0.639], [-7.665, 6.323, 0.639], [-2.555, 6.323, 0.639], [-5.11, 6.323, 0.639], [-2.555, 2.71, 0.639], [-7.665, 9.936, 0.639], [0.0, 2.71, 0.639], [-6.387, 9.033, 0.639], [-3.832, 5.42, 0.639], [-6.387, 5.42, 0.639], [-1.278, 5.42, 0.639], [-8.942, 9.033, 0.639], [-1.278, 1.807, 0.639], [-6.387, 8.13, 1.916], [-3.832, 4.517, 1.916], [-6.387, 4.517, 1.916], [-1.278, 4.517, 1.916], [-8.942, 8.13, 1.916], [-1.278, 0.903, 1.916], [-7.665, 7.227, 1.916], [-5.11, 3.613, 1.916], [-5.11, 7.227, 1.916], [-2.555, 3.613, 1.916], [-10.22, 7.227, 1.916], [0.0, 3.613, 1.916], [-7.665, 6.323, 3.194], [-2.555, 6.323, 3.194], [-5.11, 6.323, 3.194], [-2.555, 2.71, 3.194], [-7.665, 9.936, 3.194], [0.0, 2.71, 3.194], [-6.387, 9.033, 3.194], [-3.832, 5.42, 3.194], [-6.387, 5.42, 3.194], [-1.278, 5.42, 3.194], [1.278, 1.807, 3.194], [-1.278, 1.807, 3.194], [-1.275, 0.899, 4.462], [0.001, 3.613, 4.464], [-1.276, 4.516, 4.462], [-3.834, 4.512, 4.462], [-2.554, 3.614, 4.464], [-6.391, 4.508, 4.466], [-5.116, 7.222, 4.471], [-5.113, 3.609, 4.472], [-6.393, 8.125, 4.469], [-7.665, 7.218, 4.481], [0.005, -0.002, 4.479], [-8.938, 8.127, 4.474], [-2.551, 2.707, 5.737], [0.007, 2.709, 5.742], [-1.276, 5.417, 5.733], [-1.273, 1.806, 5.73], [-5.121, 6.307, 5.741], [-2.555, 6.31, 5.743], [-3.837, 5.412, 5.737], [-6.396, 5.402, 5.75], [-7.667, 6.312, 5.761], [1.285, 1.801, 5.758], [-6.386, 9.023, 5.758], [-7.661, 9.931, 5.766], [0.009, 3.633, 6.983], [-2.565, 3.625, 7.0], [-1.276, 4.518, 7.005], [-5.12, 7.214, 7.002], [-3.836, 4.511, 7.008], [-1.27, 0.918, 7.009], [-5.117, 3.607, 7.022], [-3.844, 8.11, 7.03], [-7.658, 7.227, 7.037], [0.016, 0.015, 7.037], [-6.388, 8.131, 7.038], [-8.93, 8.14, 7.052], [-1.292, 5.449, 8.274], [-1.293, 1.848, 8.277], [-3.824, 5.411, 8.283], [-2.572, 2.718, 8.287], [0.014, 2.708, 8.295], [-5.118, 6.258, 8.277], [-2.555, 6.306, 8.301], [-6.407, 5.396, 8.343], [-7.662, 6.314, 8.323], [-8.91, 9.059, 8.356], [-6.368, 9.053, 8.365], [-7.655, 9.96, 8.363], [0.017, 3.76, 9.332], [-5.107, 7.277, 9.358], [-1.274, 4.461, 9.469], [-2.555, 3.624, 9.549], [-1.317, 0.96, 9.521], [-3.841, 4.506, 9.53], [-3.865, 8.019, 9.552], [0.004, 0.16, 9.531], [-6.344, 8.066, 9.543], [-7.644, 7.279, 9.546], [-5.131, 3.608, 9.602], [-8.917, 8.131, 9.591], [-4.112, 5.372, 11.163], [-1.16, 4.608, 11.3], [-7.396, 6.404, 11.382], [2.002, 3.554, 11.574], [-5.271, 7.596, 11.606], [-1.63, 2.158, 11.654], [-8.749, 8.456, 11.87], [-2.287, 6.66, 11.891], [-6.866, 8.585, 13.423], [-3.709, 7.694, 13.522], [0.038, 2.252, 13.515], [-3.032, 3.167, 13.485], [-7.412, 6.271, 13.822], [-1.025, 4.449, 13.853], [-4.249, 5.382, 13.847], [2.14, 3.478, 13.932], [-8.872, 7.268, 15.597], [-5.701, 6.365, 15.588], [0.658, 4.548, 15.609], [-2.52, 5.472, 15.579], [0.144, 2.199, 15.971], [-6.869, 8.554, 15.927], [-3.043, 3.13, 15.946], [-3.691, 7.644, 15.967], [-8.34, 9.56, 17.698], [-5.158, 8.666, 17.686], [-1.325, 3.243, 17.68], [-4.512, 4.153, 17.678], [0.701, 4.509, 18.055], [-8.878, 7.226, 18.053], [-2.492, 5.427, 18.037], [-5.688, 6.323, 18.047], [-0.141, 1.002, 19.823], [-7.158, 7.326, 19.792], [-0.754, 5.54, 19.772], [-3.963, 6.435, 19.793], [-1.28, 3.194, 20.125], [-8.343, 9.507, 20.166], [-4.486, 4.094, 20.127], [-5.133, 8.601, 20.134]]}}, {"contact_face": "(10-11)", "contact_strains_percent": [4.4, -3.3], "area_angstrom2": 55.4, "formula": "B90Mo27N90P29", "electron_barrier_eV": 2.96, "hole_barrier_eV": 2.82, "interface_energy_J_per_m2": 4.47, "rough_electron_barriers_at_the_semiconductors_upper_and_lower_faces_from_the_field_in_its_middle_eV": [3.68, 2.25], "k_mesh": [4, 4, 1], "largest_force_eV_per_angstrom": 0.212, "relaxation_settled": true, "thickest_mixed_layer_angstrom": 0.0, "contact_atoms": 56, "contact_atoms_over_3.6_angstrom_from_the_semiconductors": 45, "structure_from_the_learned_potential": {"lattice_angstrom": [[5.11, 3.613, 0.0], [-5.11, 7.227, 0.0], [-0.188, -2.553, 36.06]], "species": ["P", "P", "P", "P", "Mo", "Mo", "Mo", "Mo", "P", "P", "P", "P", "Mo", "Mo", "Mo", "N", "N", "N", "B", "B", "N", "B", "N", "N", "B", "B", "B", "N", "N", "N", "B", "B", "B", "N", "B", "N", "B", "N", "B", "N", "N", "N", "N", "B", "N", "B", "N", "B", "B", "B", "B", "B", "N", "B", "N", "B", "N", "N", "N", "B", "B", "N", "B", "N", "B", "B", "N", "B", "N", "B", "N", "N", "N", "B", "B", "N", "N", "N", "N", "N", "N", "B", "B", "B", "B", "B", "B", "N", "N", "N", "N", "N", "N", "B", "B", "B", "B", "B", "B", "N", "N", "N", "N", "N", "N", "B", "B", "B", "B", "B", "B", "N", "N", "N", "N", "N", "N", "B", "B", "B", "B", "B", "B", "N", "N", "N", "N", "N", "N", "B", "B", "B", "B", "B", "B", "N", "N", "N", "N", "N", "N", "B", "B", "B", "B", "B", "B", "N", "N", "B", "B", "N", "N", "N", "B", "B", "B", "N", "B", "B", "B", "B", "N", "B", "B", "N", "N", "N", "N", "N", "B", "N", "N", "N", "N", "B", "N", "B", "B", "N", "B", "B", "B", "B", "B", "B", "B", "B", "N", "N", "N", "N", "B", "N", "N", "P", "P", "P", "P", "P", "Mo", "Mo", "Mo", "Mo", "P", "P", "P", "P", "Mo", "Mo", "Mo", "Mo", "P", "P", "P", "P", "Mo", "Mo", "Mo", "Mo", "P", "P", "P", "P", "Mo", "Mo", "Mo", "Mo", "P", "P", "P", "P", "Mo", "Mo", "Mo", "Mo"], "cartesian_positions_angstrom": [[-5.07, 7.216, -13.914], [-2.532, 9.038, -13.929], [1.272, 6.377, -13.874], [-1.231, 4.502, -13.795], [2.769, 4.238, -13.603], [-3.592, 5.205, -13.579], [-1.096, 6.981, -13.533], [0.168, 2.49, -13.547], [-0.12, 8.367, -11.824], [1.136, 3.844, -11.826], [3.652, 5.574, -11.845], [-2.784, 6.726, -11.63], [-0.028, 0.055, -11.57], [2.619, 1.898, -11.543], [1.291, 6.23, -11.494], [-2.548, 5.845, -10.045], [0.012, 6.184, -9.597], [0.026, 9.87, -9.571], [1.265, 1.893, -9.562], [-1.249, 1.937, -9.542], [2.5, 6.274, -9.523], [-1.302, 9.081, -9.513], [2.565, 2.649, -9.497], [0.005, 2.71, -9.498], [-1.267, 5.469, -9.46], [-3.846, 5.447, -9.464], [1.285, 5.464, -9.349], [-1.277, 8.05, -8.358], [3.856, 4.494, -8.352], [-3.821, 8.078, -8.341], [2.584, 3.605, -8.322], [-0.002, 7.176, -8.324], [-5.103, 7.204, -8.317], [1.267, 8.092, -8.326], [2.541, 7.206, -8.303], [-1.298, 4.495, -8.316], [0.013, 3.582, -8.3], [1.293, 4.458, -8.276], [-2.559, 7.358, -8.097], [-2.564, 6.306, -7.044], [0.004, 6.307, -7.031], [2.573, 2.699, -7.02], [-0.007, 9.922, -7.027], [-1.269, 1.798, -7.023], [2.561, 6.317, -7.016], [1.254, 9.024, -7.009], [0.005, 2.697, -7.006], [-1.266, 5.407, -6.999], [1.285, 1.821, -6.996], [-1.273, 9.037, -6.985], [1.293, 5.405, -6.985], [0.001, 7.219, -5.743], [1.278, 8.12, -5.758], [2.566, 3.605, -5.741], [3.837, 4.503, -5.752], [-2.547, 3.605, -5.74], [-1.27, 4.505, -5.741], [1.278, 0.893, -5.746], [-1.277, 8.12, -5.742], [-0.001, -0.007, -5.739], [0.009, 3.6, -5.734], [1.288, 4.496, -5.738], [-2.555, 7.235, -5.71], [0.01, 6.316, -4.478], [-1.273, 1.8, -4.462], [-3.828, 5.411, -4.464], [-2.549, 6.312, -4.475], [-1.266, 5.415, -4.46], [2.556, 2.708, -4.473], [1.285, 5.409, -4.463], [2.559, 6.315, -4.473], [0.005, 9.926, -4.476], [0.003, 2.701, -4.469], [1.282, 1.805, -4.457], [-1.277, 9.036, -4.456], [1.278, 8.13, -3.194], [1.278, 0.903, -3.194], [3.832, 4.517, -3.194], [-1.278, 4.517, -3.194], [-1.278, 8.13, -3.194], [1.278, 4.517, -3.194], [-2.555, 7.227, -3.194], [2.555, 3.613, -3.194], [0.0, 3.613, -3.194], [0.0, 7.227, -3.194], [-5.11, 7.227, -3.194], [-2.555, 3.613, -3.194], [-2.555, 6.323, -1.916], [2.555, 2.71, -1.916], [0.0, 2.71, -1.916], [0.0, 6.323, -1.916], [0.0, 9.936, -1.916], [2.555, 6.323, -1.916], [-1.278, 9.033, -1.916], [-1.278, 1.807, -1.916], [1.278, 5.42, -1.916], [-3.832, 5.42, -1.916], [1.278, 1.807, -1.916], [-1.278, 5.42, -1.916], [-1.278, 8.13, -0.639], [3.832, 4.517, -0.639], [1.278, 4.517, -0.639], [1.278, 8.13, -0.639], [1.278, 0.903, -0.639], [-1.278, 4.517, -0.639], [-5.11, 7.227, -0.639], [0.0, 3.613, -0.639], [-2.555, 3.613, -0.639], [-2.555, 7.227, -0.639], [2.555, 3.613, -0.639], [0.0, 7.227, -0.639], [0.0, 9.936, 0.639], [0.0, 2.71, 0.639], [2.555, 6.323, 0.639], [-2.555, 6.323, 0.639], [2.555, 2.71, 0.639], [0.0, 6.323, 0.639], [1.278, 1.807, 0.639], [1.278, 5.42, 0.639], [-1.278, 5.42, 0.639], [-1.278, 9.033, 0.639], [-1.278, 1.807, 0.639], [-3.832, 5.42, 0.639], [1.278, 0.903, 1.916], [1.278, 4.517, 1.916], [-1.278, 4.517, 1.916], [-1.278, 8.13, 1.916], [3.832, 4.517, 1.916], [1.278, 8.13, 1.916], [2.555, 3.613, 1.916], [-2.555, 3.613, 1.916], [0.0, 7.227, 1.916], [-5.11, 7.227, 1.916], [0.0, 3.613, 1.916], [-2.555, 7.227, 1.916], [2.555, 2.71, 3.194], [2.555, 6.323, 3.194], [0.0, 6.323, 3.194], [0.0, 9.936, 3.194], [0.0, 2.71, 3.194], [-2.555, 6.323, 3.194], [-1.278, 1.807, 3.194], [-1.278, 5.42, 3.194], [-3.832, 5.42, 3.194], [1.278, 1.807, 3.194], [1.278, 5.42, 3.194], [-1.278, 9.033, 3.194], [3.838, 4.511, 4.468], [-1.277, 8.125, 4.475], [-2.557, 3.618, 4.465], [0.002, -0.005, 4.47], [1.277, 4.512, 4.474], [1.277, 0.896, 4.471], [1.274, 8.129, 4.472], [0.001, 3.614, 4.47], [0.002, 7.224, 4.471], [2.559, 3.618, 4.47], [-1.277, 4.509, 4.479], [-2.551, 7.223, 4.469], [-1.281, 1.816, 5.712], [1.285, 1.808, 5.724], [-3.824, 5.42, 5.73], [2.555, 6.334, 5.743], [-1.271, 9.03, 5.73], [1.279, 5.43, 5.724], [0.004, 9.935, 5.745], [2.562, 2.71, 5.742], [0.004, 2.704, 5.738], [0.002, 6.326, 5.742], [-2.55, 6.324, 5.741], [-1.273, 5.422, 5.75], [3.834, 4.506, 7.042], [1.279, 0.88, 7.041], [-1.272, 8.109, 7.057], [1.288, 8.122, 7.058], [2.556, 3.629, 7.058], [1.28, 4.505, 7.055], [-0.003, 0.009, 7.06], [-2.539, 3.636, 7.066], [-1.27, 4.51, 7.056], [-0.0, 3.631, 7.054], [-2.546, 7.225, 7.069], [0.011, 7.225, 7.082], [-1.264, 1.995, 8.054], [-1.273, 9.218, 8.068], [1.288, 1.989, 8.05], [1.29, 5.627, 8.072], [-3.832, 5.623, 8.076], [2.58, 6.259, 8.282], [2.559, 2.65, 8.287], [0.014, 2.641, 8.279], [0.027, 6.284, 8.289], [-1.27, 5.526, 8.273], [-2.569, 6.294, 8.285], [-0.004, 9.886, 8.292], [-1.467, 4.745, 10.246], [-0.483, 3.341, 11.559], [-1.834, 7.961, 11.623], [1.99, 5.252, 11.63], [0.693, 9.759, 11.632], [-2.876, 4.063, 12.083], [-0.368, 5.826, 12.107], [3.47, 3.147, 12.112], [0.946, 1.304, 12.131], [4.357, 4.599, 13.77], [1.812, 2.795, 13.774], [-2.015, 5.485, 13.783], [0.507, 7.355, 13.792], [-0.587, 3.474, 14.092], [-1.858, 7.968, 14.101], [0.705, 9.784, 14.104], [1.966, 5.282, 14.104], [-3.488, 7.578, 15.866], [-0.935, 9.38, 15.863], [2.903, 6.676, 15.858], [0.34, 4.863, 15.862], [4.36, 4.606, 16.2], [1.805, 2.801, 16.201], [0.525, 7.32, 16.225], [-2.03, 5.514, 16.211], [0.17, 2.402, 17.968], [2.726, 4.21, 17.97], [1.45, 8.723, 17.966], [-1.104, 6.913, 17.972], [2.911, 6.66, 18.302], [0.357, 4.847, 18.307], [-0.922, 9.369, 18.3], [-3.478, 7.564, 18.299], [-1.272, 4.432, 20.084], [1.295, 6.246, 20.07], [-0.011, 10.785, 20.061], [-2.56, 8.979, 20.054], [1.46, 8.704, 20.391], [-1.075, 6.881, 20.395], [2.744, 4.206, 20.408], [0.17, 2.388, 20.406]]}, "structure_relaxed_in_r2scan": {"lattice_angstrom": [[5.11, 3.613, 0.0], [-5.11, 7.227, 0.0], [-0.075, -2.66, 36.105]], "species": ["P", "P", "P", "P", "Mo", "Mo", "Mo", "Mo", "P", "P", "P", "P", "Mo", "Mo", "Mo", "N", "N", "N", "B", "B", "N", "B", "N", "N", "B", "B", "B", "N", "N", "N", "B", "B", "B", "N", "B", "N", "B", "N", "B", "N", "N", "N", "N", "B", "N", "B", "N", "B", "B", "B", "B", "B", "N", "B", "N", "B", "N", "N", "N", "B", "B", "N", "B", "N", "B", "B", "N", "B", "N", "B", "N", "N", "N", "B", "B", "N", "N", "N", "N", "N", "N", "B", "B", "B", "B", "B", "B", "N", "N", "N", "N", "N", "N", "B", "B", "B", "B", "B", "B", "N", "N", "N", "N", "N", "N", "B", "B", "B", "B", "B", "B", "N", "N", "N", "N", "N", "N", "B", "B", "B", "B", "B", "B", "N", "N", "N", "N", "N", "N", "B", "B", "B", "B", "B", "B", "N", "N", "N", "N", "N", "N", "B", "B", "B", "B", "B", "B", "N", "N", "B", "B", "N", "N", "N", "B", "B", "B", "N", "B", "B", "B", "B", "N", "B", "B", "N", "N", "N", "N", "N", "B", "N", "N", "N", "N", "B", "N", "B", "B", "N", "B", "B", "B", "B", "B", "B", "B", "B", "N", "N", "N", "N", "B", "N", "N", "P", "P", "P", "P", "P", "Mo", "Mo", "Mo", "Mo", "P", "P", "P", "P", "Mo", "Mo", "Mo", "Mo", "P", "P", "P", "P", "Mo", "Mo", "Mo", "Mo", "P", "P", "P", "P", "Mo", "Mo", "Mo", "Mo", "P", "P", "P", "P", "Mo", "Mo", "Mo", "Mo"], "cartesian_positions_angstrom": [[-5.062, 7.265, -13.88], [-2.552, 9.091, -13.907], [1.25, 6.448, -13.878], [-1.236, 4.564, -13.798], [2.746, 4.308, -13.53], [-3.596, 5.262, -13.522], [-1.107, 7.042, -13.486], [0.153, 2.556, -13.522], [-0.121, 8.433, -11.78], [1.09, 3.953, -11.796], [3.626, 5.69, -11.821], [-2.784, 6.835, -11.584], [-0.053, 0.142, -11.522], [2.627, 1.981, -11.531], [1.236, 6.352, -11.471], [-2.546, 5.919, -10.01], [0.004, 6.211, -9.587], [0.029, 9.913, -9.557], [1.25, 1.914, -9.559], [-1.249, 1.948, -9.552], [2.501, 6.301, -9.513], [-1.298, 9.107, -9.536], [2.56, 2.668, -9.498], [-0.009, 2.738, -9.499], [-1.266, 5.481, -9.464], [-3.857, 5.462, -9.494], [1.3, 5.459, -9.401], [-1.285, 8.084, -8.34], [3.846, 4.512, -8.334], [-3.82, 8.103, -8.326], [2.573, 3.625, -8.337], [-0.009, 7.201, -8.344], [-5.107, 7.232, -8.322], [1.261, 8.123, -8.325], [2.538, 7.235, -8.321], [-1.3, 4.528, -8.302], [0.005, 3.604, -8.309], [1.284, 4.48, -8.279], [-2.562, 7.358, -8.141], [-2.56, 6.328, -7.044], [0.005, 6.315, -7.033], [2.559, 2.699, -7.021], [-0.007, 9.927, -7.022], [-1.275, 1.806, -7.033], [2.556, 6.328, -7.016], [1.26, 9.036, -7.016], [-0.003, 2.706, -7.003], [-1.271, 5.422, -7.011], [1.271, 1.82, -7.008], [-1.282, 9.043, -7.001], [1.292, 5.41, -7.008], [0.002, 7.22, -5.751], [1.274, 8.13, -5.753], [2.557, 3.61, -5.748], [3.83, 4.514, -5.751], [-2.556, 3.607, -5.743], [-1.283, 4.518, -5.748], [1.273, 0.899, -5.743], [-1.277, 8.125, -5.742], [-0.009, -0.001, -5.74], [-0.001, 3.608, -5.742], [1.279, 4.513, -5.739], [-2.562, 7.239, -5.722], [-0.003, 6.325, -4.476], [-1.28, 1.807, -4.468], [-3.835, 5.42, -4.466], [-2.557, 6.323, -4.474], [-1.277, 5.419, -4.466], [2.549, 2.71, -4.472], [1.276, 5.42, -4.463], [2.552, 6.322, -4.469], [-0.001, 9.933, -4.471], [-0.004, 2.71, -4.468], [1.271, 1.809, -4.462], [-1.283, 9.04, -4.458], [1.278, 8.13, -3.194], [1.278, 0.903, -3.194], [3.832, 4.517, -3.194], [-1.278, 4.517, -3.194], [-1.278, 8.13, -3.194], [1.278, 4.517, -3.194], [-2.555, 7.227, -3.194], [2.555, 3.613, -3.194], [0.0, 3.613, -3.194], [0.0, 7.227, -3.194], [-5.11, 7.227, -3.194], [-2.555, 3.613, -3.194], [-2.555, 6.323, -1.916], [2.555, 2.71, -1.916], [0.0, 2.71, -1.916], [0.0, 6.323, -1.916], [0.0, 9.936, -1.916], [2.555, 6.323, -1.916], [-1.278, 9.033, -1.916], [-1.278, 1.807, -1.916], [1.278, 5.42, -1.916], [-3.832, 5.42, -1.916], [1.278, 1.807, -1.916], [-1.278, 5.42, -1.916], [-1.278, 8.13, -0.639], [3.832, 4.517, -0.639], [1.278, 4.517, -0.639], [1.278, 8.13, -0.639], [1.278, 0.903, -0.639], [-1.278, 4.517, -0.639], [-5.11, 7.227, -0.639], [0.0, 3.613, -0.639], [-2.555, 3.613, -0.639], [-2.555, 7.227, -0.639], [2.555, 3.613, -0.639], [0.0, 7.227, -0.639], [0.0, 9.936, 0.639], [0.0, 2.71, 0.639], [2.555, 6.323, 0.639], [-2.555, 6.323, 0.639], [2.555, 2.71, 0.639], [0.0, 6.323, 0.639], [1.278, 1.807, 0.639], [1.278, 5.42, 0.639], [-1.278, 5.42, 0.639], [-1.278, 9.033, 0.639], [-1.278, 1.807, 0.639], [-3.832, 5.42, 0.639], [1.278, 0.903, 1.916], [1.278, 4.517, 1.916], [-1.278, 4.517, 1.916], [-1.278, 8.13, 1.916], [3.832, 4.517, 1.916], [1.278, 8.13, 1.916], [2.555, 3.613, 1.916], [-2.555, 3.613, 1.916], [0.0, 7.227, 1.916], [-5.11, 7.227, 1.916], [0.0, 3.613, 1.916], [-2.555, 7.227, 1.916], [2.555, 2.71, 3.194], [2.555, 6.323, 3.194], [0.0, 6.323, 3.194], [0.0, 9.936, 3.194], [0.0, 2.71, 3.194], [-2.555, 6.323, 3.194], [-1.278, 1.807, 3.194], [-1.278, 5.42, 3.194], [-3.832, 5.42, 3.194], [1.278, 1.807, 3.194], [1.278, 5.42, 3.194], [-1.278, 9.033, 3.194], [3.832, 4.517, 4.468], [-1.277, 8.129, 4.468], [-2.556, 3.616, 4.475], [0.0, 0.0, 4.474], [1.278, 4.516, 4.469], [1.277, 0.903, 4.469], [1.275, 8.129, 4.469], [-0.003, 3.617, 4.475], [-0.002, 7.223, 4.479], [2.554, 3.614, 4.474], [-1.279, 4.515, 4.469], [-2.553, 7.224, 4.479], [-1.279, 1.82, 5.728], [1.274, 1.819, 5.728], [-3.831, 5.428, 5.735], [2.552, 6.328, 5.737], [-1.278, 9.039, 5.731], [1.272, 5.432, 5.733], [-0.001, 9.942, 5.74], [2.553, 2.717, 5.741], [-0.002, 2.719, 5.74], [-0.0, 6.329, 5.745], [-2.557, 6.326, 5.743], [-1.277, 5.425, 5.757], [3.832, 4.502, 7.046], [1.276, 0.896, 7.039], [-1.28, 8.116, 7.048], [1.281, 8.125, 7.049], [2.55, 3.631, 7.074], [1.277, 4.509, 7.054], [-0.0, 0.016, 7.069], [-2.545, 3.637, 7.073], [-1.279, 4.512, 7.054], [-0.008, 3.641, 7.075], [-2.555, 7.232, 7.08], [0.002, 7.236, 7.085], [-1.274, 1.99, 8.069], [-1.281, 9.214, 8.075], [1.278, 1.991, 8.07], [1.277, 5.626, 8.085], [-3.837, 5.62, 8.085], [2.568, 6.268, 8.282], [2.553, 2.656, 8.292], [0.003, 2.651, 8.283], [0.02, 6.3, 8.287], [-1.276, 5.532, 8.266], [-2.577, 6.299, 8.288], [-0.013, 9.89, 8.286], [-1.417, 4.762, 10.258], [-0.429, 3.372, 11.588], [-1.772, 8.007, 11.662], [2.037, 5.303, 11.701], [0.745, 9.789, 11.682], [-2.795, 4.098, 12.145], [-0.322, 5.837, 12.152], [3.537, 3.167, 12.173], [1.01, 1.322, 12.172], [4.424, 4.644, 13.825], [1.858, 2.822, 13.827], [-1.946, 5.517, 13.847], [0.57, 7.369, 13.822], [-0.531, 3.504, 14.14], [-1.788, 7.993, 14.148], [0.766, 9.8, 14.15], [2.041, 5.293, 14.169], [-3.422, 7.592, 15.929], [-0.869, 9.398, 15.928], [2.971, 6.696, 15.928], [0.406, 4.873, 15.923], [4.429, 4.615, 16.271], [1.875, 2.81, 16.27], [0.584, 7.343, 16.272], [-1.964, 5.539, 16.277], [0.243, 2.41, 18.033], [2.791, 4.218, 18.037], [1.515, 8.738, 18.025], [-1.034, 6.931, 18.032], [2.983, 6.667, 18.366], [0.426, 4.855, 18.366], [-0.862, 9.382, 18.362], [-3.416, 7.587, 18.358], [-1.202, 4.445, 20.162], [1.36, 6.251, 20.158], [0.066, 10.778, 20.142], [-2.488, 8.977, 20.14], [1.537, 8.69, 20.452], [-1.012, 6.894, 20.447], [2.822, 4.206, 20.461], [0.245, 2.383, 20.461]]}}, {"contact_face": "(10-11)", "contact_strains_percent": [4.4, -3.3], "area_angstrom2": 55.4, "formula": "B78Mo27N78P30", "electron_barrier_eV": 3.29, "hole_barrier_eV": 2.49, "interface_energy_J_per_m2": 4.54, "rough_electron_barriers_at_the_semiconductors_upper_and_lower_faces_from_the_field_in_its_middle_eV": [3.98, 2.6], "k_mesh": [4, 4, 1], "largest_force_eV_per_angstrom": 0.286, "relaxation_settled": false, "thickest_mixed_layer_angstrom": 0.0, "contact_atoms": 57, "contact_atoms_over_3.6_angstrom_from_the_semiconductors": 46, "structure_from_the_learned_potential": {"lattice_angstrom": [[5.11, 3.613, 0.0], [-5.11, 7.227, 0.0], [-1.094, -0.321, 33.339]], "species": ["P", "P", "P", "P", "Mo", "Mo", "Mo", "Mo", "P", "P", "P", "P", "Mo", "Mo", "Mo", "N", "N", "B", "N", "N", "B", "B", "N", "N", "B", "B", "B", "B", "B", "B", "N", "N", "B", "N", "N", "N", "B", "B", "N", "N", "B", "N", "B", "B", "N", "N", "N", "B", "N", "B", "B", "N", "N", "N", "N", "N", "N", "B", "B", "B", "B", "B", "B", "N", "N", "N", "N", "N", "N", "B", "B", "B", "B", "B", "B", "N", "N", "N", "N", "N", "N", "B", "B", "B", "B", "B", "B", "N", "N", "N", "N", "N", "N", "B", "B", "B", "B", "B", "B", "N", "N", "N", "N", "N", "N", "B", "B", "B", "B", "B", "B", "N", "N", "N", "N", "N", "N", "B", "B", "B", "B", "B", "B", "N", "N", "N", "B", "B", "N", "N", "N", "B", "B", "B", "B", "B", "N", "B", "N", "B", "N", "N", "B", "N", "N", "B", "B", "N", "N", "N", "N", "N", "B", "B", "N", "B", "B", "B", "B", "B", "B", "B", "B", "N", "N", "N", "N", "N", "B", "B", "N", "P", "P", "P", "P", "P", "P", "Mo", "Mo", "Mo", "Mo", "P", "P", "P", "P", "Mo", "Mo", "Mo", "Mo", "P", "P", "P", "P", "Mo", "Mo", "Mo", "Mo", "P", "P", "P", "P", "Mo", "Mo", "Mo", "Mo", "P", "P", "P", "P", "Mo", "Mo", "Mo", "Mo"], "cartesian_positions_angstrom": [[-0.101, 9.482, -11.374], [-2.644, 7.66, -11.272], [-1.347, 3.082, -11.223], [1.163, 4.986, -11.188], [-2.842, 5.221, -10.987], [3.525, 4.249, -10.961], [1.035, 2.506, -10.911], [-0.232, 7.005, -10.912], [-1.215, 5.588, -9.264], [0.062, 1.078, -9.227], [1.372, 7.541, -9.164], [2.723, 2.771, -9.048], [-0.039, 9.457, -9.021], [-2.702, 7.61, -8.892], [-1.382, 3.245, -8.844], [2.537, 2.716, -7.047], [-2.573, 6.317, -7.019], [1.277, 1.848, -7.023], [-0.026, 2.699, -7.001], [2.593, 6.234, -6.989], [-1.266, 5.513, -6.982], [-1.289, 9.05, -6.989], [0.036, 6.254, -6.978], [-0.022, 9.863, -6.935], [-3.842, 5.517, -6.919], [-1.254, 1.93, -6.772], [1.274, 5.593, -6.76], [2.548, 3.617, -5.775], [0.001, 7.216, -5.768], [-0.009, 3.621, -5.756], [1.29, 8.1, -5.775], [-1.283, 4.509, -5.768], [-2.566, 7.215, -5.754], [1.279, 4.491, -5.761], [1.27, 0.899, -5.768], [-1.288, 8.09, -5.766], [0.007, -0.007, -5.753], [-2.539, 3.632, -5.733], [3.836, 4.477, -5.758], [2.557, 2.703, -4.494], [1.276, 1.805, -4.468], [-0.003, 2.711, -4.472], [-1.277, 9.019, -4.469], [-1.28, 5.42, -4.455], [0.002, 9.923, -4.47], [2.551, 6.318, -4.47], [-2.558, 6.314, -4.467], [-3.83, 5.416, -4.451], [-0.002, 6.318, -4.463], [-1.275, 1.81, -4.432], [1.271, 5.424, -4.432], [1.278, 8.13, -3.194], [1.278, 0.903, -3.194], [3.832, 4.517, -3.194], [-1.278, 4.517, -3.194], [-1.278, 8.13, -3.194], [1.278, 4.517, -3.194], [-2.555, 7.227, -3.194], [2.555, 3.613, -3.194], [0.0, 3.613, -3.194], [0.0, 7.227, -3.194], [-5.11, 7.227, -3.194], [-2.555, 3.613, -3.194], [-2.555, 6.323, -1.916], [2.555, 2.71, -1.916], [0.0, 2.71, -1.916], [0.0, 6.323, -1.916], [0.0, 9.936, -1.916], [2.555, 6.323, -1.916], [-1.278, 9.033, -1.916], [-1.278, 1.807, -1.916], [1.278, 5.42, -1.916], [-3.832, 5.42, -1.916], [1.278, 1.807, -1.916], [-1.278, 5.42, -1.916], [-1.278, 8.13, -0.639], [3.832, 4.517, -0.639], [1.278, 4.517, -0.639], [1.278, 8.13, -0.639], [1.278, 0.903, -0.639], [-1.278, 4.517, -0.639], [-5.11, 7.227, -0.639], [0.0, 3.613, -0.639], [-2.555, 3.613, -0.639], [-2.555, 7.227, -0.639], [2.555, 3.613, -0.639], [0.0, 7.227, -0.639], [0.0, 9.936, 0.639], [0.0, 2.71, 0.639], [2.555, 6.323, 0.639], [-2.555, 6.323, 0.639], [2.555, 2.71, 0.639], [0.0, 6.323, 0.639], [1.278, 1.807, 0.639], [1.278, 5.42, 0.639], [-1.278, 5.42, 0.639], [-1.278, 9.033, 0.639], [-1.278, 1.807, 0.639], [-3.832, 5.42, 0.639], [1.278, 0.903, 1.916], [1.278, 4.517, 1.916], [-1.278, 4.517, 1.916], [-1.278, 8.13, 1.916], [3.832, 4.517, 1.916], [1.278, 8.13, 1.916], [2.555, 3.613, 1.916], [-2.555, 3.613, 1.916], [0.0, 7.227, 1.916], [-5.11, 7.227, 1.916], [0.0, 3.613, 1.916], [-2.555, 7.227, 1.916], [2.555, 2.71, 3.194], [2.555, 6.323, 3.194], [0.0, 6.323, 3.194], [0.0, 9.936, 3.194], [0.0, 2.71, 3.194], [-2.555, 6.323, 3.194], [-1.278, 1.807, 3.194], [-1.278, 5.42, 3.194], [-3.832, 5.42, 3.194], [1.278, 1.807, 3.194], [1.278, 5.42, 3.194], [-1.278, 9.033, 3.194], [1.273, 4.509, 4.472], [-1.279, 4.512, 4.47], [3.828, 4.509, 4.47], [0.003, 7.229, 4.466], [-2.559, 3.616, 4.463], [1.276, 8.131, 4.476], [1.278, 0.903, 4.478], [-1.275, 8.126, 4.469], [-2.556, 7.228, 4.471], [2.553, 3.604, 4.475], [0.005, 0.0, 4.47], [-0.002, 3.604, 4.474], [1.272, 5.416, 5.727], [-0.0, 6.329, 5.739], [-1.281, 5.426, 5.725], [-2.556, 6.329, 5.739], [-1.282, 1.805, 5.732], [-0.001, 9.946, 5.738], [2.544, 6.33, 5.74], [-1.272, 9.039, 5.728], [2.558, 2.71, 5.745], [-0.003, 2.71, 5.75], [-3.836, 5.428, 5.751], [1.281, 1.804, 5.761], [-1.276, 8.123, 7.052], [1.28, 8.117, 7.04], [1.276, 4.491, 7.055], [3.835, 4.505, 7.056], [-1.285, 4.498, 7.051], [0.005, 7.254, 7.055], [-2.568, 3.63, 7.051], [1.282, 0.895, 7.062], [-2.559, 7.242, 7.07], [2.559, 3.616, 7.068], [-0.004, 3.612, 7.075], [0.022, 0.008, 7.077], [1.267, 5.601, 8.058], [-1.267, 9.258, 8.069], [-1.281, 5.625, 8.06], [-1.281, 2.001, 8.081], [2.568, 2.683, 8.267], [-2.537, 6.295, 8.261], [0.006, 9.903, 8.268], [0.003, 6.264, 8.274], [-0.023, 2.677, 8.287], [1.283, 1.912, 8.281], [-3.823, 5.509, 8.281], [2.537, 6.27, 8.304], [1.455, 8.129, 10.107], [1.224, 1.138, 10.254], [-2.115, 7.522, 11.439], [0.425, 9.477, 11.485], [-0.78, 3.208, 11.534], [1.813, 4.959, 11.544], [4.235, 4.389, 11.932], [0.291, 7.039, 11.962], [-2.31, 5.164, 12.019], [1.514, 2.613, 12.065], [3.274, 2.908, 13.66], [1.912, 7.402, 13.695], [0.668, 1.106, 13.699], [-0.583, 5.574, 13.698], [-2.059, 7.632, 13.958], [0.514, 9.441, 13.984], [-0.778, 3.149, 14.016], [1.782, 4.975, 14.028], [-2.972, 6.253, 15.747], [-0.432, 8.057, 15.743], [0.863, 3.542, 15.77], [3.414, 5.356, 15.777], [-0.596, 5.601, 16.125], [1.945, 7.418, 16.119], [3.236, 2.901, 16.102], [0.674, 1.086, 16.107], [-1.524, 4.201, 17.88], [1.032, 6.006, 17.88], [-2.801, 8.719, 17.854], [-0.249, 10.525, 17.86], [0.848, 3.556, 18.208], [3.402, 5.37, 18.215], [-0.43, 8.072, 18.19], [-2.982, 6.267, 18.191], [-0.082, 2.175, 19.989], [2.469, 3.963, 19.973], [-1.342, 6.655, 19.964], [1.211, 8.463, 19.944], [-2.822, 8.727, 20.279], [-0.255, 10.568, 20.28], [1.021, 6.017, 20.313], [-1.526, 4.21, 20.316]]}, "structure_relaxed_in_r2scan": {"lattice_angstrom": [[5.11, 3.613, 0.0], [-5.11, 7.227, 0.0], [-0.673, -0.53, 33.441]], "species": ["P", "P", "P", "P", "Mo", "Mo", "Mo", "Mo", "P", "P", "P", "P", "Mo", "Mo", "Mo", "N", "N", "B", "N", "N", "B", "B", "N", "N", "B", "B", "B", "B", "B", "B", "N", "N", "B", "N", "N", "N", "B", "B", "N", "N", "B", "N", "B", "B", "N", "N", "N", "B", "N", "B", "B", "N", "N", "N", "N", "N", "N", "B", "B", "B", "B", "B", "B", "N", "N", "N", "N", "N", "N", "B", "B", "B", "B", "B", "B", "N", "N", "N", "N", "N", "N", "B", "B", "B", "B", "B", "B", "N", "N", "N", "N", "N", "N", "B", "B", "B", "B", "B", "B", "N", "N", "N", "N", "N", "N", "B", "B", "B", "B", "B", "B", "N", "N", "N", "N", "N", "N", "B", "B", "B", "B", "B", "B", "N", "N", "N", "B", "B", "N", "N", "N", "B", "B", "B", "B", "B", "N", "B", "N", "B", "N", "N", "B", "N", "N", "B", "B", "N", "N", "N", "N", "N", "B", "B", "N", "B", "B", "B", "B", "B", "B", "B", "B", "N", "N", "N", "N", "N", "B", "B", "N", "P", "P", "P", "P", "P", "P", "Mo", "Mo", "Mo", "Mo", "P", "P", "P", "P", "Mo", "Mo", "Mo", "Mo", "P", "P", "P", "P", "Mo", "Mo", "Mo", "Mo", "P", "P", "P", "P", "Mo", "Mo", "Mo", "Mo", "P", "P", "P", "P", "Mo", "Mo", "Mo", "Mo"], "cartesian_positions_angstrom": [[-0.149, 9.52, -11.332], [-2.664, 7.688, -11.247], [-1.359, 3.105, -11.258], [1.136, 4.988, -11.208], [-2.842, 5.229, -10.926], [3.496, 4.291, -10.89], [0.999, 2.517, -10.87], [-0.25, 6.993, -10.919], [-1.153, 5.547, -9.248], [0.051, 1.074, -9.174], [1.374, 7.49, -9.189], [2.743, 2.713, -8.998], [-0.015, 9.399, -8.996], [-2.747, 7.58, -8.87], [-1.364, 3.224, -8.851], [2.534, 2.703, -7.041], [-2.565, 6.328, -7.003], [1.257, 1.828, -7.027], [-0.038, 2.7, -7.001], [2.594, 6.244, -6.976], [-1.269, 5.52, -6.976], [-1.276, 9.05, -6.974], [0.036, 6.258, -6.97], [-0.02, 9.875, -6.934], [-3.834, 5.526, -6.937], [-1.26, 1.919, -6.78], [1.274, 5.588, -6.776], [2.548, 3.624, -5.78], [0.006, 7.228, -5.778], [-0.009, 3.632, -5.768], [1.29, 8.114, -5.777], [-1.283, 4.512, -5.768], [-2.561, 7.233, -5.753], [1.283, 4.501, -5.76], [1.27, 0.902, -5.761], [-1.283, 8.102, -5.762], [0.006, -0.004, -5.76], [-2.544, 3.64, -5.747], [3.838, 4.48, -5.753], [2.555, 2.708, -4.492], [1.277, 1.806, -4.476], [-0.003, 2.715, -4.471], [-1.275, 9.026, -4.476], [-1.278, 5.428, -4.465], [0.004, 9.93, -4.466], [2.556, 6.324, -4.463], [-2.558, 6.321, -4.467], [-3.831, 5.42, -4.465], [0.002, 6.326, -4.46], [-1.275, 1.813, -4.442], [1.273, 5.431, -4.438], [1.278, 8.13, -3.194], [1.278, 0.903, -3.194], [3.832, 4.517, -3.194], [-1.278, 4.517, -3.194], [-1.278, 8.13, -3.194], [1.278, 4.517, -3.194], [-2.555, 7.227, -3.194], [2.555, 3.613, -3.194], [0.0, 3.613, -3.194], [0.0, 7.227, -3.194], [-5.11, 7.227, -3.194], [-2.555, 3.613, -3.194], [-2.555, 6.323, -1.916], [2.555, 2.71, -1.916], [0.0, 2.71, -1.916], [0.0, 6.323, -1.916], [0.0, 9.936, -1.916], [2.555, 6.323, -1.916], [-1.278, 9.033, -1.916], [-1.278, 1.807, -1.916], [1.278, 5.42, -1.916], [-3.832, 5.42, -1.916], [1.278, 1.807, -1.916], [-1.278, 5.42, -1.916], [-1.278, 8.13, -0.639], [3.832, 4.517, -0.639], [1.278, 4.517, -0.639], [1.278, 8.13, -0.639], [1.278, 0.903, -0.639], [-1.278, 4.517, -0.639], [-5.11, 7.227, -0.639], [0.0, 3.613, -0.639], [-2.555, 3.613, -0.639], [-2.555, 7.227, -0.639], [2.555, 3.613, -0.639], [0.0, 7.227, -0.639], [0.0, 9.936, 0.639], [0.0, 2.71, 0.639], [2.555, 6.323, 0.639], [-2.555, 6.323, 0.639], [2.555, 2.71, 0.639], [0.0, 6.323, 0.639], [1.278, 1.807, 0.639], [1.278, 5.42, 0.639], [-1.278, 5.42, 0.639], [-1.278, 9.033, 0.639], [-1.278, 1.807, 0.639], [-3.832, 5.42, 0.639], [1.278, 0.903, 1.916], [1.278, 4.517, 1.916], [-1.278, 4.517, 1.916], [-1.278, 8.13, 1.916], [3.832, 4.517, 1.916], [1.278, 8.13, 1.916], [2.555, 3.613, 1.916], [-2.555, 3.613, 1.916], [0.0, 7.227, 1.916], [-5.11, 7.227, 1.916], [0.0, 3.613, 1.916], [-2.555, 7.227, 1.916], [2.555, 2.71, 3.194], [2.555, 6.323, 3.194], [0.0, 6.323, 3.194], [0.0, 9.936, 3.194], [0.0, 2.71, 3.194], [-2.555, 6.323, 3.194], [-1.278, 1.807, 3.194], [-1.278, 5.42, 3.194], [-3.832, 5.42, 3.194], [1.278, 1.807, 3.194], [1.278, 5.42, 3.194], [-1.278, 9.033, 3.194], [1.276, 4.521, 4.471], [-1.28, 4.52, 4.47], [3.832, 4.522, 4.475], [-0.004, 7.234, 4.471], [-2.56, 3.623, 4.468], [1.273, 8.136, 4.472], [1.273, 0.908, 4.474], [-1.283, 8.133, 4.469], [-2.562, 7.229, 4.477], [2.555, 3.614, 4.476], [-0.0, 0.001, 4.479], [-0.001, 3.617, 4.471], [1.274, 5.44, 5.725], [-0.005, 6.335, 5.733], [-1.29, 5.444, 5.728], [-2.564, 6.336, 5.74], [-1.275, 1.82, 5.736], [-0.008, 9.949, 5.748], [2.555, 6.336, 5.736], [-1.283, 9.048, 5.738], [2.547, 2.721, 5.742], [-0.002, 2.723, 5.738], [-3.842, 5.436, 5.756], [1.273, 1.81, 5.761], [-1.277, 8.13, 7.05], [1.279, 8.124, 7.047], [1.266, 4.502, 7.034], [3.822, 4.508, 7.054], [-1.292, 4.516, 7.041], [0.002, 7.256, 7.064], [-2.57, 3.64, 7.048], [1.269, 0.894, 7.061], [-2.563, 7.248, 7.08], [2.545, 3.614, 7.084], [-0.017, 3.634, 7.062], [0.007, 0.002, 7.096], [1.254, 5.592, 8.055], [-1.284, 9.241, 8.097], [-1.282, 5.632, 8.073], [-1.292, 2.002, 8.071], [2.55, 2.68, 8.295], [-2.54, 6.309, 8.284], [-0.002, 9.884, 8.307], [0.003, 6.273, 8.281], [-0.04, 2.696, 8.266], [1.26, 1.924, 8.231], [-3.816, 5.516, 8.267], [2.528, 6.27, 8.294], [1.729, 7.917, 10.107], [0.868, 1.284, 10.247], [-1.562, 7.349, 11.626], [0.839, 9.237, 11.594], [-0.292, 2.92, 11.566], [2.248, 4.621, 11.632], [4.61, 4.124, 12.068], [0.776, 6.799, 12.077], [-1.899, 4.968, 12.036], [2.012, 2.227, 12.112], [3.711, 2.596, 13.8], [2.392, 7.163, 13.763], [1.104, 0.833, 13.81], [-0.156, 5.296, 13.746], [-1.606, 7.37, 14.087], [0.962, 9.19, 14.088], [-0.328, 2.875, 14.087], [2.217, 4.694, 14.11], [-2.542, 6.003, 15.871], [0.006, 7.809, 15.857], [1.29, 3.288, 15.876], [3.841, 5.108, 15.876], [-0.16, 5.342, 16.205], [2.391, 7.157, 16.205], [3.672, 2.647, 16.231], [1.1, 0.835, 16.229], [-1.097, 3.958, 17.968], [1.461, 5.759, 17.974], [-2.37, 8.47, 17.978], [0.182, 10.274, 17.983], [1.276, 3.307, 18.312], [3.836, 5.115, 18.312], [0.008, 7.821, 18.304], [-2.549, 6.012, 18.304], [0.343, 1.927, 20.111], [2.89, 3.726, 20.109], [-0.922, 6.425, 20.085], [1.636, 8.227, 20.078], [-2.41, 8.51, 20.401], [0.175, 10.322, 20.395], [1.436, 5.775, 20.406], [-1.096, 3.976, 20.395]]}}], "notes_on_the_results": {"notes": ["the relaxation of cell 3 stopped before it had settled, so those values aren't a fully relaxed interface's", "the search could add or remove atoms at the chemical potentials given, as if from a reservoir, and the interface energy includes what that gained; had the two crystals been their only source, with pure elements left over, the same cells would give 4.64 J/m², or less if those elements reacted in turn"]}, "run_times": ["structure search with the learned potential PET-MAD, 4 runs (213 to 248 atoms): 1,098 to 1,174 s each on 16 vCPUs (AMD EPYC).", "r²SCAN relaxation in our DFT code, 3 runs (213 to 248 atoms): 395 to 1,584 s each on 16 vCPUs (AMD EPYC, Intel Xeon).", "r²SCAN single point in our DFT code (248 atoms): 791 s on 16 vCPUs (AMD EPYC).", "r²SCAN single point in our DFT code, 2 runs (213 to 236 atoms): 170 to 250 s each on 16 vCPUs (AMD EPYC, Intel Xeon)."]}